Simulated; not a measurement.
{"formula": "NiPS", "space_group": "Pbcn", "property": "refractive index and optical absorption", "method": {"name": "r²SCAN+rVV10 by independent particles, moved to HSE06's gap, without excitons, local fields, phonons or spin–orbit coupling", "program": "dft"}, "notes": ["The onsets share the error of HSE06's gap. In our tests on eight compounds of Cr, Fe, Co or Ni without moments, HSE06's gap was always wider than the measured one, by 0.5 to 2.3 eV, about as much as it lay above plain r²SCAN's."], "caution": "Some of these results are doubtful; see the notes after them.", "structure": {"cell": {"a": 12.76, "b": 5.399, "c": 5.436}, "sites": [["Ni", "8d", 0.1179, 0.2499, 0.1482], ["P", "8d", 0.0859, 0.1214, 0.7786], ["S", "8d", 0.1528, 0.375, 0.5215]], "relaxed_in": "r²SCAN+rVV10", "starting_structure": "a guess, made by putting other elements into another crystal's structure, and relaxing or resizing it with learned potentials"}, "values": {"refractive_index_at_long_wavelengths": 3.28, "electronic_permittivity": 10.8, "refractive_index_at_589_nm": 3.8, "refractive_index_at_589_nm_by_polarisation": {"along a": 3.49, "along b": 3.97, "along c": 3.93}, "birefringence_at_long_wavelengths": 0.479, "birefringence_at_589_nm": 0.479, "abbe_number": null, "onset_of_direct_absorption_at_1_per_μm_eV": 2.24, "onset_above_band_gap_eV": 0.3, "onset_of_direct_absorption_at_10_per_μm_eV": 2.55, "direct_absorption_at_589_nm_per_μm": 0.35, "efficiency_of_an_ideal_solar_cell_0.5_μm_thick_by_direct_absorption_percent": 16.2}, "ground_state": {"method": "r²SCAN+rVV10", "program": "dft", "energy_above_hull_meV_per_atom": 3, "magnetic_order": "none"}, "notes_on_the_results": {"notes": ["The shift to HSE06's gap, of 1.31 eV, is probably set by d or f levels. It would then be false for the other transitions, and this spectrum far from the real one.", "Every transition is moved up by 1.31 eV, which makes the least direct gap 2.03 eV, as in HSE06. The band gap in HSE06 is 1.94 eV, and without phonons nothing is absorbed between the two.", "The transition across r²SCAN+rVV10's least direct gap, at Γ, is forbidden or nearly so: its Kane energy 2|p|²/m is under 0.01 eV. The first transition at that point whose mean Kane energy is 1 eV or more lies 2.34 eV higher.", "The polarisations' onsets lie close together: their spread, from where one reaches 1 per μm to where all do, is 0.04 eV.", "Up to 9 eV, the mean ε₂, smoothed by 0.1 eV, has peaks of 18 at 4.5 eV and 9.3 at 6.9 eV.", "Light of 589 nm lies above the direct gap, so the index there is the real part of a complex one, which we haven't tested and which can change fast with the wavelength. The mean index rises by 0.6844 from 656 to 486 nm, for an Abbe number of 4.1, which doesn't count, since the crystal absorbs at or near those wavelengths.", "Sunlight (AM1.5G) offers 15.9 mA/cm² above the band gap of 1.94 eV, of which a film 500 nm thick on a mirror, with no reflection at its front, absorbs 10.8 by direct transitions. With only the radiative loss of a perfect absorber with that gap, a film's efficiency would be 16.2%. That is as uncertain as the absorption near the edge.", "The shift exceeds the gap that it corrects, so the strength of the absorption near the edge is uncertain. Local fields would lower the index and the absorption most for light polarised perpendicular to its layers. In our tests on four layered semiconductors, that index less the one within the layers was 0.2 to 0.6 too high, so a large birefringence may be half the real one, and a small one many times too small or of the wrong sign.", "The remaining notes are on the crystal's structure and ground state.", "At its size, the gap in r²SCAN+rVV10 is typically 20 to 40% too narrow, by our tests, and can be under half the real one."], "on_the_method": {"known_error": "In our test on pyrite, in which so large a shift was set by d levels, this method put the edge of absorption over 1 eV too high."}}, "run_times": {"this_property": ["HSE06 single point with band energies (24 atoms, 75 k-points, bands at 11 k-points): 54 s on 32 vCPUs (AMD EPYC).", "r²SCAN+rVV10 single point with independent-particle optics (24 atoms, 100 k-points, 50-point k-mesh for the optics, 234 bands, k·p interpolation between the k-points): 27 s on 16 vCPUs (AMD EPYC).", "r²SCAN+rVV10 single point with independent-particle optics (24 atoms, 100 k-points, 1 k-point for the optics, 72 empty bands): 25 s on 16 vCPUs (AMD EPYC).", "Together these used 43 vCPU-minutes."]}}